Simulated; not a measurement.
{"formula": "Cu2HgSiSe2S2", "space_group": "Fmm2", "property": "point defect", "of": {"defect": "Hg vacancy"}, "method": {"name": "r²SCAN supercell at one k-point, searched from several starting structures in PBEsol, corrected for its size, and set against HSE06's band edges", "program": "VASP 6.6.1, with our DFT code for the band edges and the permittivity, and pydefect 0.10.1 for the correction"}, "notes": ["Charges from +2 to −2 were calculated, in a supercell of 48 atoms whose images lie 10.3 Å apart. There, at one mean-value k-point, away from Γ, VASP relaxed 17 defect structures with PBEsol, and then, with r²SCAN, the best at each charge that the defect held. A relaxation stops, often at its first step in the second functional, once it is predicted to gain under 4 meV more in the first or 8 meV in the second, and that gain is counted. One that runs out of steps may have up to 50 meV left. The size correction (after Kumagai and Oba) uses a static permittivity of 10.9 to 17.2 by axis, from our DFT code's perturbation theory with r²SCAN. That functional gives this crystal a direct gap of only 0.53 eV, so the permittivity is a rough one, from a coarse k-mesh that avoids the points of high symmetry.", "The remaining notes are on the crystal's structure and ground state.", "r²SCAN puts Cu's and Ag's filled d levels too high, so such a compound's gap is typically 0.6 to 1.1 eV too narrow, and can close."], "caution": "Some of these results are doubtful; see the notes after them.", "structure": {"cell": {"a": 7.92, "b": 7.962, "c": 10.574}, "sites": [["Cu", "8b", 0.25, 0.25, 0], ["Hg", "4a", 0, 0, 0.2376], ["Si", "4a", 0, 0, 0.7272], ["Se", "8c", 0, 0.2195, 0.8681], ["S", "8d", 0.2167, 0, 0.6043]], "relaxed_in": "r²SCAN", "starting_structure": "a calculated one from the Open Quantum Materials Database"}, "values": {"stable_charges": null, "transition_levels": null, "formation_energy_with_fermi_level_at_valence_band_top_eV": null, "formation_energy_with_fermi_level_in_mid_gap_eV": null}, "ground_state": {"method": "r²SCAN", "program": "our DFT code", "energy_above_hull_meV_per_atom": 23, "magnetic_order": "none"}, "notes_on_the_results": {"notes": ["The band edges are HSE06's, by our DFT code, 1.3 eV apart. Aligned by the mean electrostatic potential, HSE06's valence-band top lies 0.66 eV below r²SCAN's, and its conduction-band bottom 0.12 eV above r²SCAN's, whose gap is 0.54 eV with the supercell's settings. These values leave out spin–orbit coupling, which hardly changes the ground state's gap. Unless it is said below, a deep level stays put while those edges move, so its depth changes by that edge's shift.", "The defect's levels aren't settled, since at a charge of +1 the whole cell rearranged. Started from the same rearrangement, the perfect supercell gains nothing that matters in PBEsol, so the rearrangement is the defect's own, and reaches too far for this cell.", "The study goes on without counting those runs of the defect, so none of the numbers below is settled. That leaves no calculated state at a charge of +1, though one there may be stable. It may lie far lower, so any formation energy below may be far too high, and any charge beyond those that were calculated is a guess. As the Fermi level rises through the gap, the defect's charge goes from 0 to −1, then −2. (0/−1) is shallow: no deeper state of its hole was found, and a hydrogen-like model with a calculated band mass of 0.54 free-electron masses binds it by roughly 0.038 eV. (−1/−2) is shallow: no deeper state of its hole was found, and a hydrogen-like model with a calculated band mass of 0.54 free-electron masses binds it by roughly 0.15 eV.", "At a charge of −2, its 2 nearest Se (at first 2.63 Å away) move about 0.3 Å inwards, and its 2 nearest S (at first 2.65 Å away) move about 0.1 Å inwards.", "Formation energy, not settled: 1.04 eV with the Fermi level in mid-gap (2.16 eV at the valence-band top and −0.28 eV at the conduction-band bottom), under the conditions of growth that favour the defect most, with a chemical potential, counted from the element at 0 K, of 0.00 eV for Hg, in equilibrium with elemental Hg. Where the energy is below zero, the defect would form until it had moved the Fermi level. These energies put the crystal 23 meV per atom above its competing phases of other formulas, which is within the functional's error, so it is taken as level with them, which narrows the chemical potentials' range or fixes them.", "At a charge of +1 and 0 at least one starting structure didn't settle, or rearranged the whole cell, and is left out. At a charge of 0 or above, the vacancy's holes can bond the anions around it in many ways. So further starting structures brought those anions together, or moved one towards the empty site. The most promising new structures, if any, were also relaxed in r²SCAN, and count where it finds them clearly lower. A still lower one isn't ruled out.", "These further numbers aren't settled. A state at a charge of +1 isn't counted, since the whole cell rearranged. If it is counted, then by r²SCAN's own states, at +2, +1 and −2, the uncounted state at a charge of +1 misses being stable by 0.54 eV."], "on_the_method": {"known_error": "This sort of defect wasn't checked systematically, but donors' levels deeper than 0.1 eV were 0.4 eV from measured ones on average, and anion vacancies' 0.6 eV; formation energies were 0.5 eV off for Schottky and Frenkel pairs, nearly all in halides, and a like calculation of neutral oxygen vacancies was 0.8 eV off."}}, "run_times": {"this_property": ["Our DFT code, r²SCAN single point (8 atoms, 4×4×4 k-mesh): 5 s on 4 vCPUs (AMD EPYC).", "Our DFT code, HSE06 single point with band energies (8 atoms, 5×5×5 k-mesh, bands at 2 k-points): 83 s on 16 vCPUs (AMD EPYC).", "Our DFT code, r²SCAN single point with band energies (8 atoms, 5×5×5 k-mesh, bands at 4 k-points): 11 s on 4 vCPUs (AMD EPYC).", "Our DFT code, r²SCAN DFPT permittivity and Born charges with their ground state (8 atoms, 4×4×4 k-mesh): 7.1 min on 4 vCPUs (AMD EPYC).", "Our DFT code, r²SCAN DFPT Γ-point phonons with their ground state (8 atoms, 4×4×4 k-mesh): 27 s on 16 vCPUs (AMD EPYC).", "pydefect, finite-size charge corrections, 10 runs: 2 to 3 s each on 4 vCPUs (AMD EPYC), summing to 21 s.", "Its runs, timed or not, include those on the perfect crystal, and any on an element, but not those behind its hull of competing phases."]}}